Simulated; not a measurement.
{"formula": "MoNi4Pt3", "space_group": "Immm", "property": "magnetocrystalline anisotropy and orbital moments", "method": {"name": "r²SCAN with spin–orbit coupling, in the projected form, by second variation, summed by tetrahedra", "program": "dft", "known_error": "On 20 ferromagnetic metals in our tests, given their measured structures and orders, it had the measured easy direction for 16 and the anisotropy constant within a factor of two for 10, but another order can reverse its sign. r²SCAN has no unique form for spins that can tilt. On 60 random magnets with small cells, in the DFT code but with smearing, older PAW data and coarser k-meshes, the spin–orbit part in its multicollinear form, which we trust less, differed from the projected form's by a median of 21%, and had the other sign for 6. In the projected form, second variation came within 10% of self-consistent runs for 56 of the 58 of those that had both."}, "notes": ["The anisotropy field is 2K/M, the magnetic hardness is √(K/μ₀M²), and the bound on the energy product is for a coercivity as large as that field.", "The anisotropy is for 0 K, and includes the dipolar energy. We haven't tested the orbital moments against measurements.", "An element's sites are numbered as they come in the structure.", "The remaining notes are on the crystal's structure and ground state.", "r²SCAN can give a metal moments that are too large, or that the real one lacks, and can choose the wrong order."], "caution": "Some of these results are doubtful; see the notes after them.", "values": {"anisotropy_constant_MJ_per_m3": 0.9, "anisotropy_energy_meV_per_magnetic_atom": 0.15, "easy_axis": "a", "hard_axis": "c", "direction_is_clear_of_the_k_point_error": true, "anisotropy_field_T": 6.4, "magnetic_hardness_parameter": 2.99, "bound_on_the_energy_product_kJ_per_m3": 25, "spin_magnetisation_T": 0.36, "orbital_moments_μB": {"spins along a": {"Mo": 0.018, "Ni1": 0.054, "Ni2": 0.009, "Pt1": -0.008, "Pt2": 0.053}, "spins along b": {"Mo": 0.041, "Ni1": 0.05, "Ni2": 0.027, "Pt1": 0.007, "Pt2": 0.036}}}, "structure": {"cell": {"a": 3.731, "b": 3.782, "c": 14.81}, "sites": [["Mo", "2a", 0, 0, 0], ["Ni", "4i", 0, 0, 0.2535], ["Ni", "4j", 0.5, 0, 0.3721], ["Pt", "2c", 0.5, 0.5, 0], ["Pt", "4j", 0.5, 0, 0.1324]], "relaxed_in": "r²SCAN", "starting_structure": "a calculated one from the Alexandria database"}, "ground_state": {"method": "r²SCAN", "program": "dft", "energy_above_hull_meV_per_atom": 97, "magnetic_order": "ferromagnetic", "kind_of_order_is_decided_in_this_method": false}, "notes_on_the_results": {"notes": ["Spin–orbit coupling is added to the collinear state by second variation. In r²SCAN the spin moments within atomic spheres are Mo 0.20, Ni1 0.86, Ni2 0.51, Pt1 0.07, Pt2 0.19 μB.", "The easiest direction is a. Spins along b cost 0.147 meV per magnetic atom more, and along c, the hardest, 0.203. The barrier between the first two is K = 0.90 MJ/m³, to within about 0.32 from the k-points and how they are summed.", "In meV per magnetic atom, the energy along b less that along a is made of +0.044 from spin–orbit coupling in second variation with smearing, +0.103 from removing the smearing and +0.000 from the dipolar fields between the atoms (without a sample's shape). Half the change in each element's spin–orbit energy is Mo +0.016, Ni +0.083, Pt −0.150. That splits what two elements cause together equally between them, and would add up to the first part if second order were exact. Here the shares add up to −0.051, which is far from it, so they are at best a rough guide to which element causes the anisotropy.", "Orbital moments are means over a site's atoms, projected on orthogonalised (Löwdin) atomic orbitals, in second variation, and positive where parallel to the atom's spin.", "The elements' parts nearly cancel, so second variation may be far off a self-consistent result.", "The dipolar part is summed over the spin density of the run without spin–orbit coupling. It leaves out each atom's field on itself, taking an atom to be all the points that lie nearest to it.", "In its projected form, r²SCAN sees the spin density only along the direction that is being tested, so a tilt of the spins away from that direction has no exchange field.", "By the DFT code's own check, second variation's spin–orbit part may be off even in sign, through terms of higher order in the coupling or too coarse a k-mesh.", "The finest k-mesh has 12,960 points. The directions' energies are summed on it by tetrahedra, which have no smearing but converge more slowly with the k-mesh. The density, the spin and orbital moments and the elements' shares have a Gaussian smearing of 0.1 eV. The PAW data and the cutoff, of 627 eV, are the defaults of the DFT code.", "The remaining notes are on the crystal's structure and ground state.", "The magnetic order is undecided, since the lowest states are too close to rank with confidence."]}, "run_times": {"this_property": ["r²SCAN single point (8 atoms, 480 k-points, spin-polarised): 44 s on 8 vCPUs (Intel Xeon).", "NumPy and SciPy, dipolar sum over the spin density: 4 s on 8 vCPUs (Intel Xeon).", "r²SCAN single point with force-theorem magnetic anisotropy, continued from the converged state, 2 runs (8 atoms, 480 k-points, spin-polarised): 5.2 min (3,840-point k-mesh for the non-self-consistent bands) and 13 min (12,960-point k-mesh for the non-self-consistent bands) on 8 vCPUs (Intel Xeon).", "Together these used 2.5 vCPU-hours."]}}